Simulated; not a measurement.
{"title": "On fluorinated monoclinic HfO₂(-111), with 18.3 F per nm², one Hf atom takes 3 CH₃COO in exchange for the surface's halide", "sort": "ligand exchange", "process": "A model of a step in thermal atomic layer etching. Materials and reagents are varied systematically, so this pair needn't be a known or workable etch.", "surface": "fluorinated monoclinic HfO₂(-111), with 18.3 F per nm². The reacting atom is one of the top Hf atoms, chosen for its bonds to F. As prepared it has 5 F and 3 O as neighbours, of which 1 F is terminal. But the starting surface here is a rebuilt form that a search found, 1.19 eV below the prepared one in r²SCAN+rVV10, in which the Hf atom has already come out onto the surface, 6.3 Å from its site, and has 6 F as neighbours. An O and an F have also traded sites 8 Å from that atom, which gives 0.2 eV of that gain.", "notation": "Each energy is that of its equation's right side less the left, so it's negative where energy is released. What isn't in square brackets is a gas.", "series": [{"series": "On fluorides and fluorinated surfaces, a metal atom takes 3 CH₃COO in exchange for the surface's halide", "what_changes": "the surface", "here": "fluorinated monoclinic HfO₂(-111), with 18.3 F per nm²"}, {"series": "On fluorinated monoclinic HfO₂(-111), with 18.3 F per nm², one Hf atom takes 3 of an anionic ligand in exchange for the surface's halide", "what_changes": "the ligand", "here": "CH₃COO"}, {"series": "On fluorinated monoclinic HfO₂(-111), with 18.3 F per nm², one Hf atom takes one CH₃COO after another", "what_changes": "their number", "here": 3}], "method": {"slab": "The slab was cut from the bulk crystal, with 3 trilayers, of which the lowest is held. Some of the top layer's O were each exchanged for two F, at places that were sought with the learned potential PET-MAD and ranked in r²SCAN+rVV10. That layer is an oxyfluoride, with about a quarter of the F below the surface. Its back has the same ending, which is held too. For this record DFT relaxed all but the 48 held atoms of the slab's 132 (Hf₃₆O₄₈F₄₈), in a periodic cell of 11.87 by 12.09 Å at 114° (1.31 nm²) that is 30 Å high.", "dft": "Plane-wave PAW DFT in our DFT code, with a cutoff of 570 eV (around which the plane waves fade out), the Γ point alone, Gaussian smearing of 0.02 eV and a dipole correction. Each gas is one molecule in a box, at the same cutoff. Structures were converged on r²SCAN+rVV10's own forces, to 0.03 eV/Å unless a doubt says otherwise, by our optimiser, in which a learned potential only chooses the next point. Each energy is then a single point with a search for lower electronic states, magnetic ones included. The values in HSE06-D3(BJ), rev-vdW-DF2, RPBE and ωB97M-V are such single points on r²SCAN+rVV10's structures, and not those methods' own minima or saddles. RPBE has no dispersion term, so can put a state that dispersion binds, as it does a large adsorbed molecule, far too high.", "search": "Each changed surface was searched with the potential PET-MAD-S 1.6, learned from r²SCAN without spin, with D3(BJ) added, in 432 to 816 relaxations from random starts, short hot dynamics, ligands placed anew and hops of anions. Only forms in which every ligand is whole and bonded to the reacting atom, and no other metal atom has moved by over 1.6 Å, were counted. Those counts include a deeper search, from new starts and with more moves of anions, for the starting surface, the surface with 2 CH₃COO on its Hf atom and 2 F fewer, the surface with 3 CH₃COO on its Hf atom and 3 F fewer and the surface without its Hf atom and 4 F. The prepared surface stays the start unless DFT puts another form over 0.1 eV lower. For the surface with 2 CH₃COO on its Hf atom and 2 F fewer, DFT also relaxed a form that was found from another start, or on the matching slab of Zr. For the surface with 3 CH₃COO on its Hf atom and 3 F fewer, DFT also relaxed a form that was found from another start, or on the matching slab of Zr. A further search began from a form of the state before that DFT had relaxed. More starts were then made from these states' forms and their relatives' (with other ligands, or more or fewer, on this slab or a like one), and most were first relaxed and ranked with a second learned potential. Such a start led DFT to the given form of [the starting surface], [the surface with 2 CH₃COO on its Hf atom and 2 F fewer] and [the surface without its Hf atom and 4 F]. This record's counts and times leave out that ranking, and the starts that weren't kept. Molecules' shapes and spins were searched with the learned potential OrbMol-v2. DFT relaxed the lowest one or few of each, and its own lowest is given. A lower form may exist."}, "known_errors": ["This sort missed our check against the temperatures at which chlorosilanes and TiCl₄ begin to etch fluoride powders, which tests only an order. Over 17 cases, the energy of an atom's whole removal from one flat face in r²SCAN+rVV10 put 28 of 38 like pairs (74%) in the measured order, where the mark was 75% and chance gives 50%. Those cases rest on seven slabs, and no other ligand or sort of surface was tested.", "A search with twice the effort and another seed led DFT to a form of one of the changed surfaces over 0.1 eV lower in 11 of 46 repeated cases (by up to 1.33 eV). Those repeats were made without any deeper search. On halides, slabs with 1.5 to 2.1 times the atoms changed 12 cases' energies by 0.076 eV on average (2.1% of their mean size), and by at most 0.22. VASP, on the same structures and where it found the same total moments, changed 26 cases' energies by 0.035 eV on average (1.3% of their mean size), and by at most 0.18. A finer k-mesh changed 24 cases' energies by 0.007 eV on average (0.2% of their mean size), and by at most 0.08.", "With two or more ligands on the atom, one search alone can miss a far lower form. ", "Molecules and crystals passed our check of the changes between like cases, against measured or tabulated enthalpies, which include the vibrations that these energies lack. r²SCAN+rVV10's mean errors, with their shares of the enthalpies' mean size, were 0.17 eV (5%) for 19 sublimations of halides, 0.10 eV (9%) for 13 gaseous dimers and adducts, 0.31 eV (33%) for 9 gas reactions that each exchange two to four F for Cl (half of it from InF₃ alone) and 0.33 eV (35%) for 4 reactions that form gaseous acetylacetonates. In the first two groups its values mostly lie above the enthalpies. On r²SCAN+rVV10's structures the four shares were 4, 8, 50 and 52% in HSE06-D3(BJ); 11, 10, 39 and 46% in rev-vdW-DF2; 43, 42, 41 and 53% in RPBE; 4, 5, 35 and 24% in ωB97M-V.", "Energies are electronic ones, extrapolated to no smearing, with no zero-point, thermal or entropy terms and no spin–orbit coupling. They hold for this slab and coverage, and the slab's size wasn't varied for this case.", "These are differences between minima. No barrier was calculated, nor any decomposition of the ligands, and each gas is the one written molecule, though some would condense or form larger ones."], "doubts": ["Some of these results are doubtful; see the notes after them."], "values": [{"quantity": "energy to take up the last ligand from its acid", "definition": "[the surface with 2 CH₃COO on its Hf atom and 2 F fewer] + CH₃COOH → [the surface with 3 CH₃COO on its Hf atom and 3 F fewer] + HF", "eV": {"r²SCAN+rVV10": -0.42, "HSE06-D3(BJ)": -0.32, "rev-vdW-DF2": -0.27, "RPBE": 0.64, "ωB97M-V": -0.6}, "agreement": "The 4 methods with dispersion agree on the sign, and span 0.33 eV, or 79% of r²SCAN+rVV10's value. RPBE, without dispersion, has the opposite sign to r²SCAN+rVV10."}, {"quantity": "energy for the atom to leave with its ligands", "definition": "[the surface with 3 CH₃COO on its Hf atom and 3 F fewer] → [the surface without its Hf atom and 4 F] + HfF(CH₃COO)₃", "eV": {"r²SCAN+rVV10": 4.43, "HSE06-D3(BJ)": 4.27, "rev-vdW-DF2": 3.48, "RPBE": 0.27, "ωB97M-V": 4.69}, "agreement": "The 4 methods with dispersion agree on the sign, and span 1.21 eV, or 27% of r²SCAN+rVV10's value. RPBE, without dispersion, has the same sign as r²SCAN+rVV10."}, {"quantity": "energy for the atom to leave as its plain halide", "definition": "[the starting surface] → [the surface without its Hf atom and 4 F] + HfF₄", "eV": {"r²SCAN+rVV10": 2.78, "HSE06-D3(BJ)": 2.59, "rev-vdW-DF2": 2.19, "RPBE": 1.03, "ωB97M-V": 2.87}, "agreement": "The 4 methods with dispersion agree on the sign, and span 0.68 eV, or 24% of r²SCAN+rVV10's value. RPBE, without dispersion, has the same sign as r²SCAN+rVV10."}, {"quantity": "energy of the whole removal from this site", "definition": "[the starting surface] + 3 CH₃COOH → [the surface without its Hf atom and 4 F] + HfF(CH₃COO)₃ + 3 HF", "eV": {"r²SCAN+rVV10": 2.87, "HSE06-D3(BJ)": 2.76, "rev-vdW-DF2": 2.51, "RPBE": 1.96, "ωB97M-V": 2.88}, "agreement": "The 4 methods with dispersion agree on the sign, and span 0.37 eV, or 13% of r²SCAN+rVV10's value. RPBE, without dispersion, has the same sign as r²SCAN+rVV10."}], "notes": ["With 2 CH₃COO, 1 of the surface's own O has changed site. That state's energy includes this, on which the methods can differ much.", "With 2 CH₃COO, the Hf atom has moved 5.9 Å from its place in the rebuilt surface.", "With 3 CH₃COO, 1 of the surface's own O has changed site. That state's energy includes this, on which the methods can differ much.", "With 3 CH₃COO, the Hf atom has moved 5.7 Å from its place in the rebuilt surface."], "states": {"about": "All of these are r²SCAN+rVV10's, unless a key names another method. An atom's number is its place in the cell, and a bonded neighbour is any atom within about 1.3 times the sum of the covalent radii. A slab's gap and edges are those of the whole thin slab at its k-points, surface states and underside included, so they aren't the material's own. Where a molecule has no bound empty level, its LUMO is a state of its box. The dipole is the whole cell's, and is positive where its positive end is on top. Numbers differ from state to state. Positions are those of the reacting atom, its ligands and their bonded neighbours, or of the atoms around a vacancy, with the vacuum along +z.", "each": [{"state": "the starting surface", "formula": "Hf₃₆O₄₈F₄₈", "other_starts_relaxed_by_dft_lie_higher_by_eV": [0.22, 0.35, 0.62, 0.67, 0.68, 0.76, 0.77, 0.9, 1.19], "bonded_neighbours_Å": {"Hf112": "F127 1.88, F131 1.89, F95 1.89, F125 2.19, F130 2.20, F128 2.22"}, "bonds_that_tie_it_to_the_surface_Å": {"Hf112": [2.19, 2.2, 2.22]}, "bader_charges_e": {"Hf112": 2.85}, "gap_eV": {"r²SCAN+rVV10": 5.09, "HSE06-D3(BJ)": 6.27}, "band_edges_from_the_vacuum_eV": {"r²SCAN+rVV10": {"highest_filled": -9.91, "lowest_empty": -4.83}, "HSE06-D3(BJ)": {"highest_filled": -10.78, "lowest_empty": -4.51}}, "dipole_e_Å": -0.24, "positions_Å": "F95 0.26 -3.77 18.75; Hf112 -0.50 -2.18 18.07; F125 -1.22 -0.74 16.59; F127 -1.98 -1.86 19.19; F128 0.85 -2.43 16.33; F130 -1.84 -3.41 16.84; F131 0.70 -0.86 18.68"}, {"state": "the surface with 2 CH₃COO on its Hf atom and 2 F fewer", "formula": "Hf₃₆C₄H₆O₅₂F₄₆", "other_starts_relaxed_by_dft_lie_higher_by_eV": [0.21, 0.27, 0.45, 0.51, 0.58, 0.64, 1.89, 1.98, 2.05, 2.06], "bonded_neighbours_Å": {"Hf111": "F129 1.88, F124 1.90, F127 2.12, F118 2.18, O131 2.07, O141 2.08"}, "bonds_that_tie_it_to_the_surface_Å": {"Hf111": [2.12, 2.18]}, "ligands'_bonds_to_metal_atoms_Å": ["CH₃COO: O131–Hf111 2.07, O134–Hf102 2.08", "CH₃COO: O138–Hf104 2.10, O141–Hf111 2.08"], "rise_from_its_starting_place_Å": -0.26, "bader_charges_e": {"Hf111": 2.85, "O131": -1.29, "O134": -1.28, "O138": -1.28, "O141": -1.28, "sum over the ligands": -1.28}, "gap_eV": {"r²SCAN+rVV10": 5.07, "HSE06-D3(BJ)": 6.32}, "dipole_e_Å": 0.75}, {"state": "the surface with 3 CH₃COO on its Hf atom and 3 F fewer", "formula": "Hf₃₆C₆H₉O₅₄F₄₅", "other_starts_relaxed_by_dft_lie_higher_by_eV": [0.37, 0.43, 0.53, 0.55, 0.64, 2.17, 2.21, 2.24, 2.26], "bonded_neighbours_Å": {"Hf111": "F101 1.90, F121 2.08, F118 2.11, O133 2.04, O144 2.05, O137 2.05"}, "bonds_that_tie_it_to_the_surface_Å": {"Hf111": [2.08, 2.11]}, "ligands'_bonds_to_metal_atoms_Å": ["CH₃COO: O130–Hf102 2.14, O133–Hf111 2.04", "CH₃COO: O137–Hf111 2.05, O140–Hf103 2.12", "CH₃COO: O144–Hf111 2.05, O147–Hf104 2.14"], "rise_from_its_starting_place_Å": -0.37, "bader_charges_e": {"Hf111": 2.86, "O130": -1.28, "O133": -1.28, "O137": -1.28, "O140": -1.28, "O144": -1.28, "O147": -1.28, "sum over the ligands": -1.94}, "gap_eV": {"r²SCAN+rVV10": 5.05, "HSE06-D3(BJ)": 6.26}, "band_edges_from_the_vacuum_eV": {"r²SCAN+rVV10": {"highest_filled": -7.81, "lowest_empty": -2.76}, "HSE06-D3(BJ)": {"highest_filled": -8.66, "lowest_empty": -2.41}}, "dipole_e_Å": 1.23, "positions_Å": "F101 1.13 3.97 19.47; Hf102 4.56 3.27 14.63; Hf103 -1.82 -0.21 14.71; Hf104 -1.27 6.93 14.69; Hf111 0.91 3.30 17.70; F118 0.66 2.48 15.78; F121 1.84 4.68 16.45; O130 4.64 3.23 16.77; C131 4.08 2.74 17.77; C132 4.87 2.35 18.97; O133 2.81 2.55 17.82; H134 4.44 2.80 19.86; H135 4.79 1.27 19.07; H136 5.91 2.63 18.84; O137 -0.03 1.52 18.08; C138 -0.34 0.34 17.69; C139 0.03 -0.80 18.56; O140 -0.94 0.13 16.61; H141 1.09 -1.02 18.35; H142 -0.06 -0.52 19.61; H143 -0.55 -1.69 18.31; O144 -0.69 4.57 17.55; C145 -1.27 5.70 17.47; C146 -2.52 5.89 18.25; O147 -0.81 6.63 16.75; H148 -2.27 5.89 19.31; H149 -3.01 6.82 17.98; H150 -3.17 5.04 18.06"}, {"state": "CH₃COOH", "formula": "C₂H₄O₂", "bonded_neighbours_Å": {"H1": "O2 0.97"}, "bader_charges_e": {"H1": 0.59, "O5": -1.23}}, {"state": "HF", "formula": "HF", "bonded_neighbours_Å": {"H1": "F2 0.92"}, "bader_charges_e": {"H1": 0.72, "F2": -0.72}}, {"state": "the surface without its Hf atom and 4 F", "formula": "Hf₃₅O₄₈F₄₄", "other_starts_relaxed_by_dft_lie_higher_by_eV": [0.29, 0.32, 0.35, 0.35, 0.69, 0.93, 1.0, 1.0, 1.02, 1.18], "bonded_neighbours_Å": {"F124": "Hf105 1.89", "F126": "Hf111 1.89", "F121": "Hf103 1.89", "Hf105": "F124 1.89, F100 2.22, O93 2.11, O110 2.14, O88 2.18, O86 2.21, O80 2.23", "F123": "Hf106 1.90", "Hf112": "F127 1.87, F116 2.10, F99 2.22, F113 2.43, O85 2.05, O110 2.12, O88 2.14", "Hf106": "F123 1.90, F119 2.18, O89 2.10, O108 2.12, O85 2.14, O91 2.23, O79 2.27"}, "gap_eV": {"r²SCAN+rVV10": 5.04, "HSE06-D3(BJ)": 6.23}, "dipole_e_Å": -0.01, "positions_Å": "Hf105 -3.50 9.35 14.50; Hf106 2.61 13.06 14.53; Hf112 -0.61 10.79 15.18; F121 -6.46 10.78 16.63; F123 2.82 12.85 16.41; F124 -3.72 9.42 16.38; F126 -7.11 7.24 16.94"}, {"state": "HfF(CH₃COO)₃", "formula": "HfC₆H₉O₆F", "other_starts_relaxed_by_dft_lie_higher_by_eV": [0.1], "bonded_neighbours_Å": {"Hf1": "F2 1.90, O13 2.15, O17 2.16, O6 2.17, O3 2.21, O20 2.22, O10 2.22, C4 2.55, C11 2.56, C18 2.56"}, "bader_charges_e": {"Hf1": 2.76, "F2": -0.7, "O3": -1.26, "O6": -1.24, "O10": -1.25, "O13": -1.24, "O17": -1.24, "O20": -1.25}, "homo_lumo_gap_eV": {"r²SCAN+rVV10": 5.77, "HSE06-D3(BJ)": 7.16}, "positions_Å": "Hf1 10.07 8.25 10.30; F2 9.89 6.43 10.79; O3 9.54 10.24 9.48; C4 8.38 9.79 9.17; C5 7.37 10.66 8.51; O6 8.11 8.58 9.44; H7 6.49 10.72 9.16; H8 7.76 11.65 8.32; H9 7.04 10.19 7.59; O10 8.96 8.96 12.08; C11 10.05 9.26 12.65; C12 10.10 9.81 14.03; O13 11.13 9.06 11.99; H14 9.10 10.09 14.37; H15 10.77 10.66 14.06; H16 10.51 9.05 14.69; O17 12.09 8.30 9.54; C18 11.72 7.93 8.37; C19 12.72 7.70 7.29; O20 10.48 7.75 8.18; H21 13.49 8.47 7.34; H22 13.19 6.74 7.47; H23 12.24 7.69 6.32"}, {"state": "HfF₄", "formula": "HfF₄", "bonded_neighbours_Å": {"Hf1": "F5 1.89, F2 1.89, F4 1.89, F3 1.89"}, "bader_charges_e": {"Hf1": 2.78, "F5": -0.69}}]}, "notes_on_the_results": {"doubts": ["In the surface with 2 CH₃COO on its Hf atom and 2 F fewer, 5 atoms that lay over 6 Å from the site have moved by over 0.9 Å, so its energy includes a wider rearrangement, and may depend on the cell.", "In the surface with 3 CH₃COO on its Hf atom and 3 F fewer, 3 atoms that lay over 6 Å from the site have moved by over 0.9 Å, so its energy includes a wider rearrangement, and may depend on the cell."]}, "run_times": ["r²SCAN+rVV10 relaxation in our DFT code, with the learned potential PET-MAD choosing the steps, 57 runs (127 to 150 atoms): 49 to 392 s each on 16 vCPUs (AMD EPYC, AMD EPYC 9755, Intel Xeon).", "r²SCAN+rVV10 single point in our DFT code, with a search for lower electronic states, 57 runs (127 to 150 atoms): 107 to 674 s each on 16 vCPUs (AMD EPYC, AMD EPYC 9755, Intel Xeon, Intel Xeon 6975P-C, Intel Xeon Platinum 8488C).", "search for low forms with the learned potential PET-MAD and D3(BJ), 15 runs (127 to 150 atoms): 1,105 to 7,821 s each on 16 vCPUs (AMD EPYC, Intel Xeon).", "search for low forms with the learned potential PET-MAD and D3(BJ), 2 runs (132 atoms): 2,645 to 3,143 s each on 32 vCPUs (AMD EPYC).", "rev-vdW-DF2 single point in our DFT code, with a search for lower electronic states, 5 runs (127 to 150 atoms): 71 to 195 s each on 16 vCPUs (AMD EPYC, AMD EPYC 9755).", "RPBE single point in our DFT code, with a search for lower electronic states, 5 runs (127 to 150 atoms): 51 to 165 s each on 16 vCPUs (AMD EPYC, AMD EPYC 9755).", "HSE06-D3(BJ) single point in our DFT code, with a search for lower electronic states, 5 runs (127 to 150 atoms): 23 to 27 s each on one H100.", "ωB97M-V single point in our DFT code, with a search for lower electronic states, 5 runs (127 to 150 atoms): 56 to 69 s each on one H100.", "search for a molecule's low forms with the learned potential OrbMol-v2, 4 runs (2 to 23 atoms): 14 to 80 s each on 8 vCPUs (AMD EPYC, Intel Xeon).", "r²SCAN+rVV10 relaxation of a molecule in our DFT code, with the learned potential OrbMol-v2 choosing the steps, 5 runs (2 to 23 atoms): 12 to 135 s each on 16 vCPUs (AMD EPYC, Intel Xeon).", "r²SCAN+rVV10 single point of a molecule in our DFT code, with a search for lower electronic states, 3 runs (2 to 8 atoms): 32 to 57 s each on 8 vCPUs (AMD EPYC).", "rev-vdW-DF2 single point of a molecule in our DFT code, with a search for lower electronic states, 3 runs (2 to 8 atoms): 18 to 25 s each on 8 vCPUs (AMD EPYC).", "RPBE single point of a molecule in our DFT code, with a search for lower electronic states, 3 runs (2 to 8 atoms): 9 to 12 s each on 8 vCPUs (AMD EPYC).", "HSE06-D3(BJ) single point of a molecule in our DFT code, with a search for lower electronic states, 2 runs (2 to 8 atoms): 19 to 28 s each on 8 vCPUs (AMD EPYC).", "ωB97M-V single point of a molecule in our DFT code, with a search for lower electronic states, 2 runs (2 to 8 atoms): 66 to 117 s each on 8 vCPUs (AMD EPYC).", "r²SCAN+rVV10 single point of a molecule in our DFT code, with a search for lower electronic states, 2 runs (23 atoms): 83 to 176 s each on 16 vCPUs (AMD EPYC, Intel Xeon).", "rev-vdW-DF2 single point of a molecule in our DFT code, with a search for lower electronic states (23 atoms): 66 s on 16 vCPUs (AMD EPYC).", "RPBE single point of a molecule in our DFT code, with a search for lower electronic states (23 atoms): 75 s on 16 vCPUs (Intel Xeon).", "HSE06-D3(BJ) single point of a molecule in our DFT code, with a search for lower electronic states (23 atoms): 275 s on 16 vCPUs (Intel Xeon).", "a run of our DFT code that needed more memory (23 atoms): 1,408 s on 16 vCPUs (Intel Xeon).", "ωB97M-V single point of a molecule in our DFT code, with a search for lower electronic states, 2 runs (5 to 23 atoms): 17 to 45 s each on one H100.", "HSE06-D3(BJ) single point of a molecule in our DFT code, with a search for lower electronic states (5 atoms): 11 s on one H200."]}